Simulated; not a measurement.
{"formula": "Cu3(PO4)2", "space_group": "R3", "property": "band gap and magnetic moments under pressure", "method": {"name": "r²SCAN, from cells of slightly less and more volume with the shape and atoms relaxed, at 0 K", "program": "dft", "known_error": "In our tests of r²SCAN on nine mostly stiff crystals without moments, the gap's dE/d ln V was on average 1.0 eV from the measured one and its dE/dP 7 meV per GPa, though a soft crystal's error per GPa can be many times that, and those tests say nothing of a magnet's slopes."}, "notes": ["The remaining notes are on the crystal's structure and ground state.", "r²SCAN can choose the wrong magnetic order, or give one to a crystal that really has none."], "caution": "Some of these results are doubtful; see the notes after them.", "structure": {"cell": {"a": 7.554, "c": 9.344}, "sites": [["Cu", "9b", 0.003, 0.7449, 0], ["P", "3a", 0, 0, 0.2551], ["P", "3a", 0, 0, 0.7494], ["O", "3a", 0, 0, 0.4126], ["O", "3a", 0, 0, 0.9264], ["O", "9b", 0.1922, 0.7444, 0.8556], ["O", "9b", 0.2052, 0.7619, 0.3739]], "relaxed_in": "r²SCAN", "starting_structure": "a guess, made by putting other elements into another crystal's structure, and relaxing or resizing it with learned potentials"}, "values": {"gap_slope_with_pressure_meV_per_GPa": 10.4, "gap_slope_with_log_volume_eV": -0.66, "least_direct_gap_slope_with_log_volume_eV": -1.21, "log_moment_slope_with_log_volume": 0.03, "hydrostatic_bulk_modulus_GPa": 63.7}, "ground_state": {"method": "r²SCAN", "program": "dft", "energy_above_hull_meV_per_atom": 86, "band_gap_eV": 1.22, "magnetic_order": "antiferromagnetic"}, "notes_on_the_results": {"notes": ["With 2% less and more volume (steps of 0.02 in ln V), and the shape and atoms relaxed, in the same magnetic order, the pressure changes by +1.33 and −1.22 GPa, which is a bulk modulus of 63.7 GPa. Each 1% of volume changes a by 0.30% and c by 0.41%.", "The r²SCAN gap changes by +13 meV when squeezed and by −14 meV when stretched, so dE/d ln V is −0.66 eV and dE/dP is 10.4 meV per GPa.", "The least direct gap changes by +24 meV when squeezed and by −25 meV when stretched, so its dE/d ln V is −1.21 eV and its dE/dP is 19.0 meV per GPa.", "The integral of the spin density's size, which is 0.23 μB per atom, changes by −0.06% when squeezed and by +0.05% when stretched, so d ln m/d ln V is 0.03.", "A slope of under 1 eV in the volume is within the method's error, so even its sign is unsure.", "The remaining notes are on the crystal's structure and ground state.", "The crystal lies 86 meV per atom above another structure of this formula, one from the Materials Project in space group P-1.", "Without a U, the gap in r²SCAN of a compound with moments on an open d shell can be several times too narrow."]}, "run_times": {"this_property": ["r²SCAN relaxation in a fixed cell, 9 runs (26 atoms, 126 k-points, spin-polarised): from 93 s (2 steps) to 3.5 min (5 steps) on 16 vCPUs (Intel Xeon), summing to 23 min.", "r²SCAN single point with band energies, 3 runs (26 atoms, 126 k-points, spin-polarised): from 62 s to 85 s (both of those: bands at 68 k-points) on 16 vCPUs (Intel Xeon), summing to 3.8 min.", "Together these used 7.0 vCPU-hours."]}}